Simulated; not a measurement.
{"formula": "La2RhGe2", "space_group": "C2/m", "property": "electric field gradients and quadrupole couplings", "method": {"name": "r²SCAN", "program": "dft", "known_error": "In our tests on 74 crystals, 83 quadrupole couplings of various elements lay typically 10% from the measured ones, and within 25% four times in five, though small ones can be far off."}, "notes": ["The gradients are for atoms at rest. Vzz is the tensor's principal value of largest size. A coupling is the size of eQVzz/h, for the isotope's tabulated quadrupole moment Q (Stone, IAEA, INDC(NDS)-0833, 2021). A site's number counts its element's sites in the structure's order."], "caution": "Some of these results are doubtful; see the notes after them.", "structure": {"cell": {"a": 11.316, "b": 4.382, "c": 10.751, "beta": 116.6}, "sites": [["La", "4i", 0.0088, 0, 0.337], ["La", "4i", 0.1925, 0, 0.1174], ["Rh", "4i", 0.276, 0, 0.6661], ["Ge", "4i", 0.3302, 0, 0.4439], ["Ge", "4i", 0.4912, 0, 0.1176]], "relaxed_in": "r²SCAN", "starting_structure": "a guess, made by putting other elements into another crystal's structure, and relaxing or resizing it with learned potentials"}, "values": {"sites": {"La1": {"Vzz_1e21_V_per_m2": -6.76, "asymmetry": 0.96, "Vzz_axis": "along its bonds to Ge and Rh", "isotope": "139La", "quadrupole_coupling_size_MHz": 33.7, "highest_NQR_line_MHz": 6.49}, "La2": {"Vzz_1e21_V_per_m2": -4.0, "asymmetry": 0.92, "Vzz_axis": "at 53° to its shortest bond (to Rh)", "isotope": "139La", "quadrupole_coupling_size_MHz": 19.9, "highest_NQR_line_MHz": 3.88}, "Rh": {"Vzz_1e21_V_per_m2": 6.76, "asymmetry": 0.13}, "Ge1": {"Vzz_1e21_V_per_m2": 12.6, "asymmetry": 0.21, "isotope": "73Ge", "quadrupole_coupling_size_MHz": 59.6, "highest_NQR_line_MHz": 9.9}, "Ge2": {"Vzz_1e21_V_per_m2": 9.61, "asymmetry": 0.22, "isotope": "73Ge", "quadrupole_coupling_size_MHz": 45.6, "highest_NQR_line_MHz": 7.56}}}, "ground_state": {"method": "r²SCAN", "program": "dft", "energy_above_hull_meV_per_atom": 50, "magnetic_order": "none"}, "notes_on_the_results": {"notes": ["At Rh, Ge1 and Ge2, a coarser mesh of k-points may change the gradient by up to a quarter, or by 0.04 × 10²¹ V/m² where it is small.", "Where the asymmetry is near 1, Vzz's sign and axis say little.", "The remaining notes are on the crystal's structure and ground state.", "Another structure of this formula, one from Alexandria in space group C2/m too but with its atoms arranged differently, lies 34 meV per atom below the crystal."]}, "run_times": {"this_property": ["r²SCAN single point with electric field gradients, 2 runs (10 atoms): 23 s (960 k-points) and 28 s (1,680 k-points) on 16 vCPUs (AMD EPYC)."]}}